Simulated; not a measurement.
{"formula": "HgSe", "space_group": "F-43m", "property": "surface energy and work function", "of": {"face": "(1 0 0)", "termination": "half a plane of Hg, with Se at 1.54 Å beneath it as cut"}, "method": {"name": "r²SCAN+rVV10 on a slab", "program": "dft", "known_error": "In our r²SCAN tests, work functions were 0.2 eV too low on average and up to 0.7 (37 faces of 16 crystals), and five elements' mean surface energies within 21% of measurement; compounds' are untested."}, "notes": ["The surface stress is rough: in our test on one face of a metal, it went from 0.8 to 1.9 N/m with the mesh and the thickness.", "The cut leaves half of one plane on each side, and a face that ends in a whole plane can have very different values.", "The cut breaks 10.6 Hg–Se (2.66 Å) bonds per nm², for the two new faces together.", "The slab is bare and stoichiometric. A learned potential (PET-OMat) chose its cut and starting positions, from which r²SCAN+rVV10 relaxed it. A reconstruction may have been missed, and no other thickness was tried.", "The values leave out spin–orbit coupling.", "The remaining notes are on the crystal's structure and ground state.", "A real form can lie above another if it is made at high pressure or temperature. DFT can also misrank two forms, as r²SCAN puts rutile above anatase, and hcp Co above bcc."], "caution": "Some of these results are doubtful; see the notes after them.", "values": {"surface_energy_J_per_m2": 0.25, "work_function_eV": null, "tensile_surface_stress_averaged_over_directions_N_per_m": 0.4, "outer_atoms_move_out_from_slab_middle_A": {"Hg": -1.32}}, "structure": {"cell": {"a": 6.144}, "sites": [["Hg", "4a", 0, 0, 0], ["Se", "4c", 0.25, 0.25, 0.25]], "relaxed_in": "r²SCAN+rVV10", "starting_structure": "a measured one from the Crystallography Open Database", "slab": {"atoms": 20, "thickness_A": 15.4, "surface_cell": {"a": 6.14, "b": 6.14, "gamma": 90.0}}}, "ground_state": {"method": "r²SCAN+rVV10", "program": "dft", "energy_above_hull_meV_per_atom": 24, "magnetic_order": "none"}, "notes_on_the_results": {"notes": ["The crystal has next to no gap, but the slab has one of 0.63 eV, and its Fermi level is taken at the middle of that. So its levels are unreliable, and aren't given as values.", "Relaxing moves Hg atoms by up to 1.3 Å, so the values are of a face that has rearranged, and may no longer end as it was cut.", "The atoms of so soft a crystal can stay where the learned potential left them, with forces under the limit, so the outer atoms' moves are unsure.", "The remaining notes are on the crystal's structure and ground state.", "The crystal lies 24 meV per atom above another structure of this formula, one from the Materials Project in space group P3_221.", "The ground state's bands, in r²SCAN+rVV10, touch or overlap only slightly, and that functional can close a real gap."]}, "run_times": {"this_property": ["The learned potential PET-OMat, screening and relaxations of candidate slabs, 3 runs (at most 112 atoms): from 20 s (1 face) to 58 s (7 faces) on 16 vCPUs (Intel Xeon), summing to 1.8 min.", "r²SCAN+rVV10 relaxation in a fixed cell, 3 runs (cell with vacuum): from 22 s (8 atoms, 81 k-points, 3 steps) to 4.1 min (20 atoms, 36 k-points, 7 steps) on 16 vCPUs (AMD EPYC), summing to 6.5 min.", "r²SCAN+rVV10 single point, 2 runs (cell with vacuum): 40 s (14 atoms, 117 k-points) and 61 s (20 atoms, 81 k-points) on 16 vCPUs (AMD EPYC).", "r²SCAN+rVV10 single point, 4 runs: from 43 s (2 atoms, 3,211 k-points) to 71 s (2 atoms, 3,510 k-points) on 4 vCPUs (AMD EPYC), summing to 4.0 min.", "r²SCAN+rVV10 single point with band energies, 2 runs (cell with vacuum): 58 s (14 atoms, 117 k-points, bands at 26 k-points) and 3.6 min (20 atoms, 81 k-points, bands at 16 k-points) on 16 vCPUs.", "Together these used 4.1 vCPU-hours.", "These runs were for 3 cuts of its faces together."]}}